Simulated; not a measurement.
{"formula": "SmAuAs2", "space_group": "Cmce", "property": "Bader charges", "method": {"name": "r²SCAN, with Bader's analysis of the density", "program": "our DFT code", "known_error": "In our tests on ten compounds of lanthanides with 4f in the core, our DFT code's charge on the lanthanide was 0.03 to 0.08 e higher than VASP's, and no other element's differed by more."}, "notes": ["Sites are numbered by element in the order of the structure's list, and are given only where an element's atoms differ by 0.05 e or more.", "A Bader charge is not an oxidation state: in a salt it's usually smaller, and in an alloy it also counts how the atoms share the space.", "Our own script averages the atoms' charges, and gives any maximum of the density on a bond between two like atoms of a non-metal or metalloid to those atoms.", "Electrons between the atoms, as in an electride, count as an atom's unless the density has a maximum there.", "The values leave out spin–orbit coupling.", "The remaining notes are on the crystal's structure and ground state.", "Sm is calculated as trivalent, with its 4f electrons held in the core, so their moment and levels are left out. Its PAW file is pslibrary's, regenerated with an added f projector that was set by agreement with VASP.", "The ground state's values with spin–orbit coupling are our DFT code's without it, plus the changes that VASP finds in r²SCAN, since our DFT code can't add it with our PAW files that hold 4f electrons in the core."], "values": {"mean_charges_e": {"Sm": 1.65, "Au": -0.29, "As": -0.68}, "charges_of_unlike_sites_e": {"As1": -0.6, "As2": -0.77}, "mean_basin_volumes_Å3": {"Sm": 18.0, "Au": 19.7, "As": 23.5}}, "structure": {"cell": {"a": 5.721, "b": 5.735, "c": 20.649}, "sites": [["Sm", "8f", 0, 0.2371, 0.1168], ["Au", "8e", 0.25, 0.4766, 0.25], ["As", "8d", 0.2791, 0, 0], ["As", "8f", 0, 0.2378, 0.3421]], "relaxed_in": "r²SCAN", "starting_structure": "a calculated one from the Materials Project"}, "ground_state": {"method": "r²SCAN", "program": "our DFT code", "energy_above_hull_meV_per_atom": 59, "magnetic_order_without_4f_moments": "none"}, "run_times": {"this_property": ["Our DFT code, r²SCAN single point with Bader charges (16 atoms, 288 k-points): 34 s on 16 vCPUs (AMD EPYC)."]}}